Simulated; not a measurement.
{"formula": "RbDyO2", "space_group": "R-3m", "property": "self-trapping of a carrier as a small polaron", "of": {"carrier": "electron"}, "method": {"name": "r²SCAN supercell at one k-point, searched from several distortions in PBEsol, with the carrier's self-interaction avoided by taking its energy from an orbital of the distorted, neutral cell and its forces from a run with a twentieth of it", "program": "VASP 6.6.1, with our DFT code for the permittivities", "known_error": "In 34 cases in oxides and halides, of which only three were free holes, it agreed with measurement on whether a carrier traps itself."}, "notes": ["A starting distortion around a single atom was calculated for Rb and Dy, and for no other element. The 4f shell of Dy is frozen, so the electron can't go into it here. If it does in the real crystal, it is trapped more deeply.", "The remaining notes are on the crystal's structure and ground state.", "Dy is calculated as trivalent, with its 4f electrons held in the core, so their moment and levels are left out. Its PAW file is pslibrary's, regenerated with an added f projector that was set by agreement with VASP.", "The gap in r²SCAN is usually too narrow, but the 4f levels that are left out, above all Pr's and Tb's, can really lie inside a wide gap, and make the real one narrower still."], "caution": "Some of these results are doubtful; see the notes after them.", "structure": {"cell": {"a": 3.478, "c": 19.527}, "sites": [["Rb", "3a", 0, 0, 0], ["Dy", "3b", 0, 0, 0.5], ["O", "6c", 0, 0, 0.2253]], "relaxed_in": "r²SCAN", "starting_structure": "a measured one from the Crystallography Open Database"}, "values": {"trapping_energy_eV": 0.0}, "ground_state": {"method": "r²SCAN", "program": "our DFT code", "energy_above_hull_meV_per_atom": 0, "magnetic_order_without_4f_moments": "none"}, "notes_on_the_results": {"notes": ["The supercell has 48 atoms, and its images lie 9.7 Å apart. In that cell, at one mean-value k-point, away from Γ, VASP relaxed three starting distortions with PBEsol, in which none bound the electron, and then the likeliest of them with r²SCAN. In r²SCAN, at that k-point, the undistorted cell's lowest empty orbital is 55% on Rb, 38% on Dy and 7% on O, counting only what lies within spheres about the atoms, which would miss much of it if it is s-like.", "No self-trapped electron was found. From the likeliest starting structure it spread too far to count as localised in both functionals, even when the forces that it exerts on the atoms were artificially increased. So the trapping energy is given as 0. A large polaron, wider than the cell, isn't ruled out.", "Another form of this crystal is 2 meV per atom lower, so this one may be unstable to a distortion that this supercell can't hold."]}, "run_times": {"this_property": ["Our DFT code, r²SCAN single point (4 atoms, 196 k-points): 5 s on 4 vCPUs (AMD EPYC).", "Our DFT code, r²SCAN DFPT Γ-point phonons, permittivity and Born charges with their ground state (4 atoms, 196 k-points, 256-point k-mesh for the field's response in a reduced basis, 672-point k-mesh for the sum of the electric susceptibility): 99 s on 4 vCPUs (Intel Xeon 6975P-C).", "pydefect, finite-size charge corrections: 2 s on 4 vCPUs (AMD EPYC)."]}}